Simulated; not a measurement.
{"series": "The ions of Cr(CO)5L (L neutral), in the gas", "what_changes": "the ligand L", "about": "These values are gathered from the members' own records, and the series may have further members that aren't given here. A pair of members is compared in the methods that have both. The methods disagree on it if two put it in opposite orders, each by more than any stated margin, and it's otherwise too close to tell if one is within that margin. Signs are counted likewise. A percentage is null where the mean size is within the margin. Agreement between methods doesn't show that they're right.", "quantities": [{"quantity": "the vertical ionisation energy, in eV", "methods_and_checks": ["Single points in PySCF, in a triple-zeta basis with diffuse functions (quadruple zeta for CCSD(T)), on ωB97X-D3(BJ) structures, with a shared spin–orbit shift and, unless the value is vertical, zero-point energy. A member may never have been made. The check that follows covers only the members that are marked as within it. On 24 measured vertical ionisation energies of transition metals' compounds (d⁰ and d¹⁰ halides and oxides, metallocenes and two carbonyls), ωB97M-V is off by a mean of 0.22 eV (2.3%), which passes the limit of 5% that was set beforehand, as do its trends."], "members": [{"member": "Cr(C2H4)(CO)5 (L = C2H4, ethylene)", "note": "The double hybrid lies 0.64 eV outside the other functionals' range for this value. Either side may be wrong, as where one determinant describes a species badly.", "ωB97M-V": 7.63, "PBE0-D3(BJ)": 7.89, "r²SCAN-D4": 8.1, "B2GP-PLYP-D3(BJ)": 8.74}, {"member": "Cr(CO)6 (L = CO, carbonyl)", "note": "It's within the check. ωB97M-V lies 0.31 eV outside the other functionals' range for this value, so the main value is unsure. In smaller compounds of transition metals where it did so, CCSD(T) usually lay towards the others.", "ωB97M-V": 8.28, "PBE0-D3(BJ)": 8.59, "r²SCAN-D4": 8.81, "B2GP-PLYP-D3(BJ)": 9.35}, {"member": "Cr(CO)5(N2) (L = N2, dinitrogen)", "note": "It's within the check. ωB97M-V lies 0.35 eV outside the other functionals' range for this value, so the main value is unsure. In smaller compounds of transition metals where it did so, CCSD(T) usually lay towards the others.", "ωB97M-V": 7.91, "PBE0-D3(BJ)": 8.25, "r²SCAN-D4": 8.52, "B2GP-PLYP-D3(BJ)": 9.05}, {"member": "Cr(CO)5(CNMe) (L = CNMe, methyl isocyanide)", "note": "It's within the check. The double hybrid lies 0.63 eV outside the other functionals' range for this value. Either side may be wrong, as where one determinant describes a species badly.", "ωB97M-V": 7.37, "PBE0-D3(BJ)": 7.66, "r²SCAN-D4": 7.86, "B2GP-PLYP-D3(BJ)": 8.49}, {"member": "Cr(CO)5(PF3) (L = PF3, trifluorophosphine)", "note": "The double hybrid lies 0.60 eV outside the other functionals' range for this value. Either side may be wrong, as where one determinant describes a species badly.", "ωB97M-V": 8.43, "PBE0-D3(BJ)": 8.71, "r²SCAN-D4": 8.89, "B2GP-PLYP-D3(BJ)": 9.49}, {"member": "Cr(CO)5(PH3) (L = PH3, phosphine)", "note": "The double hybrid lies 0.64 eV outside the other functionals' range for this value. Either side may be wrong, as where one determinant describes a species badly.", "ωB97M-V": 7.75, "PBE0-D3(BJ)": 8.0, "r²SCAN-D4": 8.19, "B2GP-PLYP-D3(BJ)": 8.83}, {"member": "Cr(CO)5(NH3) (L = NH3, ammine)", "note": "The double hybrid lies 0.64 eV outside the other functionals' range for this value. Either side may be wrong, as where one determinant describes a species badly.", "ωB97M-V": 7.26, "PBE0-D3(BJ)": 7.55, "r²SCAN-D4": 7.77, "B2GP-PLYP-D3(BJ)": 8.41}, {"member": "Cr(CO)5(NCMe) (L = NCMe, acetonitrile)", "note": "ωB97M-V lies 0.31 eV outside the other functionals' range for this value, so the main value is unsure. In smaller compounds of transition metals where it did so, CCSD(T) usually lay towards the others. The double hybrid lies 0.66 eV outside the other functionals' range for this value. Either side may be wrong, as where one determinant describes a species badly.", "ωB97M-V": 7.04, "PBE0-D3(BJ)": 7.35, "r²SCAN-D4": 7.58, "B2GP-PLYP-D3(BJ)": 8.24}, {"member": "Cr(CO)5(OH2) (L = OH2, aqua)", "note": "The double hybrid lies 0.61 eV outside the other functionals' range for this value. Either side may be wrong, as where one determinant describes a species badly.", "ωB97M-V": 7.37, "PBE0-D3(BJ)": 7.66, "r²SCAN-D4": 7.9, "B2GP-PLYP-D3(BJ)": 8.51}, {"member": "Cr(CO)5(SMe2) (L = SMe2, dimethyl sulfide)", "note": "The double hybrid lies 0.72 eV outside the other functionals' range for this value. Either side may be wrong, as where one determinant describes a species badly.", "ωB97M-V": 7.28, "PBE0-D3(BJ)": 7.51, "r²SCAN-D4": 7.69, "B2GP-PLYP-D3(BJ)": 8.41}], "agreement": {"margin": 0.05, "all methods": {"on_each_member's_sign": {"agree": 10, "disagree": 0}, "on_each_pair's_order": {"agree": 43, "disagree": 0, "too_close_to_tell": 2}}, "PBE0-D3(BJ) against ωB97M-V": {"on_each_member's_sign": {"agree": 10, "disagree": 0}, "on_each_pair's_order": {"agree": 43, "disagree": 0, "too_close_to_tell": 2}, "mean_difference": 0.285, "mean_absolute_difference_as_percent_of_the_mean_size": 3.7, "mean_absolute_difference_in_changes_between_members_as_percent_of_their_mean_size": 7.0}, "r²SCAN-D4 against ωB97M-V": {"on_each_member's_sign": {"agree": 10, "disagree": 0}, "on_each_pair's_order": {"agree": 43, "disagree": 0, "too_close_to_tell": 2}, "mean_difference": 0.499, "mean_absolute_difference_as_percent_of_the_mean_size": 6.5, "mean_absolute_difference_in_changes_between_members_as_percent_of_their_mean_size": 12.6}, "B2GP-PLYP-D3(BJ) against ωB97M-V": {"on_each_member's_sign": {"agree": 10, "disagree": 0}, "on_each_pair's_order": {"agree": 43, "disagree": 0, "too_close_to_tell": 2}, "mean_difference": 1.12, "mean_absolute_difference_as_percent_of_the_mean_size": 14.7, "mean_absolute_difference_in_changes_between_members_as_percent_of_their_mean_size": 9.2}}}, {"quantity": "the adiabatic ionisation energy, in eV", "methods_and_checks": ["Single points in PySCF, in a triple-zeta basis with diffuse functions (quadruple zeta for CCSD(T)), on ωB97X-D3(BJ) structures, with a shared spin–orbit shift and, unless the value is vertical, zero-point energy. A member may never have been made. Each ion has the lowest form that any start reached. Other isomers weren't searched for, and may lie lower. The check that follows covers only the members that are marked as within it. On 23 measured adiabatic ionisation energies of transition metals' compounds (small oxides, carbonyls, Cp compounds and three monofluorides), ωB97M-V is off by a mean of 0.22 eV (2.9%), which passes the limit of 5% that was set beforehand, as do its trends."], "members": [{"member": "Cr(C2H4)(CO)5 (L = C2H4, ethylene)", "note": "ωB97M-V lies 0.45 eV outside the other functionals' range for this value, so the main value is unsure. In smaller compounds of transition metals where it did so, CCSD(T) usually lay towards the others. The double hybrid lies 0.73 eV outside the other functionals' range for this value. Either side may be wrong, as where one determinant describes a species badly.", "ωB97M-V": 7.19, "PBE0-D3(BJ)": 7.64, "r²SCAN-D4": 7.95, "B2GP-PLYP-D3(BJ)": 8.68}, {"member": "Cr(CO)6 (L = CO, carbonyl)", "note": "It's within the check. ωB97M-V's adiabatic ionisation energy is 0.44 eV (5%) below the measured value that our check had for this molecule. Either may be at fault. ωB97M-V lies 0.53 eV outside the other functionals' range for this value, so the main value is unsure. In smaller compounds of transition metals where it did so, CCSD(T) usually lay towards the others. Its own record has more doubts.", "ωB97M-V": 7.75, "PBE0-D3(BJ)": 8.28, "r²SCAN-D4": 8.61, "B2GP-PLYP-D3(BJ)": 9.23}, {"member": "Cr(CO)5(N2) (L = N2, dinitrogen)", "note": "ωB97M-V lies 0.56 eV outside the other functionals' range for this value, so the main value is unsure. In smaller compounds of transition metals where it did so, CCSD(T) usually lay towards the others.", "ωB97M-V": 7.44, "PBE0-D3(BJ)": 8.0, "r²SCAN-D4": 8.38, "B2GP-PLYP-D3(BJ)": 8.96}, {"member": "Cr(CO)5(CNMe) (L = CNMe, methyl isocyanide)", "note": "ωB97M-V lies 0.50 eV outside the other functionals' range for this value, so the main value is unsure. In smaller compounds of transition metals where it did so, CCSD(T) usually lay towards the others. The double hybrid lies 0.71 eV outside the other functionals' range for this value. Either side may be wrong, as where one determinant describes a species badly.", "ωB97M-V": 6.92, "PBE0-D3(BJ)": 7.41, "r²SCAN-D4": 7.72, "B2GP-PLYP-D3(BJ)": 8.43}, {"member": "Cr(CO)5(PF3) (L = PF3, trifluorophosphine)", "note": "ωB97M-V lies 0.43 eV outside the other functionals' range for this value, so the main value is unsure. In smaller compounds of transition metals where it did so, CCSD(T) usually lay towards the others. The double hybrid lies 0.70 eV outside the other functionals' range for this value. Either side may be wrong, as where one determinant describes a species badly.", "ωB97M-V": 7.86, "PBE0-D3(BJ)": 8.29, "r²SCAN-D4": 8.56, "B2GP-PLYP-D3(BJ)": 9.27}, {"member": "Cr(CO)5(PH3) (L = PH3, phosphine)", "note": "ωB97M-V lies 0.43 eV outside the other functionals' range for this value, so the main value is unsure. In smaller compounds of transition metals where it did so, CCSD(T) usually lay towards the others. The double hybrid lies 0.75 eV outside the other functionals' range for this value. Either side may be wrong, as where one determinant describes a species badly.", "ωB97M-V": 7.24, "PBE0-D3(BJ)": 7.67, "r²SCAN-D4": 7.95, "B2GP-PLYP-D3(BJ)": 8.7}, {"member": "Cr(CO)5(NH3) (L = NH3, ammine)", "note": "ωB97M-V lies 0.47 eV outside the other functionals' range for this value, so the main value is unsure. In smaller compounds of transition metals where it did so, CCSD(T) usually lay towards the others. The double hybrid lies 0.71 eV outside the other functionals' range for this value. Either side may be wrong, as where one determinant describes a species badly.", "ωB97M-V": 6.8, "PBE0-D3(BJ)": 7.27, "r²SCAN-D4": 7.61, "B2GP-PLYP-D3(BJ)": 8.32}, {"member": "Cr(CO)5(NCMe) (L = NCMe, acetonitrile)", "note": "ωB97M-V lies 0.49 eV outside the other functionals' range for this value, so the main value is unsure. In smaller compounds of transition metals where it did so, CCSD(T) usually lay towards the others. The double hybrid lies 0.72 eV outside the other functionals' range for this value. Either side may be wrong, as where one determinant describes a species badly.", "ωB97M-V": 6.6, "PBE0-D3(BJ)": 7.09, "r²SCAN-D4": 7.43, "B2GP-PLYP-D3(BJ)": 8.14}, {"member": "Cr(CO)5(OH2) (L = OH2, aqua)", "note": "ωB97M-V lies 0.49 eV outside the other functionals' range for this value, so the main value is unsure. In smaller compounds of transition metals where it did so, CCSD(T) usually lay towards the others. The double hybrid lies 0.63 eV outside the other functionals' range for this value. Either side may be wrong, as where one determinant describes a species badly.", "ωB97M-V": 6.8, "PBE0-D3(BJ)": 7.29, "r²SCAN-D4": 7.65, "B2GP-PLYP-D3(BJ)": 8.28}, {"member": "Cr(CO)5(SMe2) (L = SMe2, dimethyl sulfide)", "note": "ωB97M-V lies 0.40 eV outside the other functionals' range for this value, so the main value is unsure. In smaller compounds of transition metals where it did so, CCSD(T) usually lay towards the others. The double hybrid lies 0.81 eV outside the other functionals' range for this value. Either side may be wrong, as where one determinant describes a species badly.", "ωB97M-V": 6.86, "PBE0-D3(BJ)": 7.26, "r²SCAN-D4": 7.54, "B2GP-PLYP-D3(BJ)": 8.34}], "agreement": {"margin": 0.05, "all methods": {"on_each_member's_sign": {"agree": 10, "disagree": 0}, "on_each_pair's_order": {"agree": 40, "disagree": 2, "too_close_to_tell": 3}}, "PBE0-D3(BJ) against ωB97M-V": {"on_each_member's_sign": {"agree": 10, "disagree": 0}, "on_each_pair's_order": {"agree": 40, "disagree": 0, "too_close_to_tell": 5}, "mean_difference": 0.474, "mean_absolute_difference_as_percent_of_the_mean_size": 6.6, "mean_absolute_difference_in_changes_between_members_as_percent_of_their_mean_size": 11.4}, "r²SCAN-D4 against ωB97M-V": {"on_each_member's_sign": {"agree": 10, "disagree": 0}, "on_each_pair's_order": {"agree": 40, "disagree": 2, "too_close_to_tell": 3}, "mean_difference": 0.794, "mean_absolute_difference_as_percent_of_the_mean_size": 11.1, "mean_absolute_difference_in_changes_between_members_as_percent_of_their_mean_size": 19.4}, "B2GP-PLYP-D3(BJ) against ωB97M-V": {"on_each_member's_sign": {"agree": 10, "disagree": 0}, "on_each_pair's_order": {"agree": 41, "disagree": 0, "too_close_to_tell": 4}, "mean_difference": 1.49, "mean_absolute_difference_as_percent_of_the_mean_size": 20.8, "mean_absolute_difference_in_changes_between_members_as_percent_of_their_mean_size": 8.4}}}, {"quantity": "the adiabatic electron affinity, in eV", "methods_and_checks": ["Single points in PySCF, in a triple-zeta basis with diffuse functions (quadruple zeta for CCSD(T)), on ωB97X-D3(BJ) structures, with a shared spin–orbit shift and, unless the value is vertical, zero-point energy. A member may never have been made. Each ion has the lowest form that any start reached. Other isomers weren't searched for, and may lie lower. The check that follows covers only the members that are marked as within it. On 36 measured adiabatic electron affinities of transition metals' compounds (mostly oxides and carbonyls, with only two halides), ωB97M-V is off by a mean of 0.20 eV (9.8%), which passes the limit of 12% that was set beforehand, as do its trends."], "members": [{"member": "Cr(C2H4)(CO)5 (L = C2H4, ethylene)", "note": "Cr(C2H4)(CO)5⁻ has 2 stretched or broken Cr–C bonds (3.88, 4.36 Å). Without the long bonds, its pieces are C5CrO5 (Hirshfeld charge -0.95) and C2H4 (Hirshfeld charge -0.04). So this value isn't comparable with an intact ion's. In the reference determinant of B2GP-PLYP-D3(BJ), Cr(C2H4)(CO)5⁻ is a mixture of spins (⟨S²⟩ is 1.07, against 0.75 for a pure doublet), which makes B2GP-PLYP-D3(BJ) less sure.", "ωB97M-V": 0.86, "PBE0-D3(BJ)": 1.15, "r²SCAN-D4": 1.28, "B2GP-PLYP-D3(BJ)": 0.5}, {"member": "Cr(CO)6 (L = CO, carbonyl)", "note": "It's within the check. In the reference determinant of B2GP-PLYP-D3(BJ), Cr(CO)6⁻ is a mixture of spins (⟨S²⟩ is 0.94, against 0.75 for a pure doublet), which makes B2GP-PLYP-D3(BJ) less sure.", "ωB97M-V": 0.3, "PBE0-D3(BJ)": 0.58, "r²SCAN-D4": 0.81, "B2GP-PLYP-D3(BJ)": 0.13}, {"member": "Cr(CO)5(N2) (L = N2, dinitrogen)", "note": "Cr(CO)5(N2)⁻ has 1 stretched or broken Cr–N bond (4.40 Å). Without the long bond, its pieces are C5CrO5 (Hirshfeld charge -1.00) and N2 (Hirshfeld charge +0.00). So this value isn't comparable with an intact ion's. In the reference determinant of B2GP-PLYP-D3(BJ), Cr(CO)5(N2)⁻ is a mixture of spins (⟨S²⟩ is 1.08, against 0.75 for a pure doublet), which makes B2GP-PLYP-D3(BJ) less sure.", "ωB97M-V": 1.13, "PBE0-D3(BJ)": 1.33, "r²SCAN-D4": 1.47, "B2GP-PLYP-D3(BJ)": 0.71}, {"member": "Cr(CO)5(CNMe) (L = CNMe, methyl isocyanide)", "note": "Cr(CO)5(CNMe)⁻ has 1 stretched or broken Cr–C bond (6.28 Å). Without the long bond, its pieces are C5CrO5 (Hirshfeld charge -0.95) and C2H3N (Hirshfeld charge -0.05). So this value isn't comparable with an intact ion's. In the reference determinant of B2GP-PLYP-D3(BJ), Cr(CO)5(CNMe)⁻ is a mixture of spins (⟨S²⟩ is 1.07, against 0.75 for a pure doublet), which makes B2GP-PLYP-D3(BJ) less sure.", "ωB97M-V": 0.44, "PBE0-D3(BJ)": 0.55, "r²SCAN-D4": 0.72, "B2GP-PLYP-D3(BJ)": -0.14}, {"member": "Cr(CO)5(PF3) (L = PF3, trifluorophosphine)", "ωB97M-V": 0.47, "PBE0-D3(BJ)": 0.71, "r²SCAN-D4": 0.92, "B2GP-PLYP-D3(BJ)": 0.6}, {"member": "Cr(CO)5(PH3) (L = PH3, phosphine)", "note": "Cr(CO)5(PH3)⁻ has 1 stretched or broken Cr–P bond (3.93 Å). Without the long bond, its pieces are C5CrO5 (Hirshfeld charge -0.96) and PH3 (Hirshfeld charge -0.03). So this value isn't comparable with an intact ion's. In the reference determinant of B2GP-PLYP-D3(BJ), Cr(CO)5(PH3)⁻ is a mixture of spins (⟨S²⟩ is 1.07, against 0.75 for a pure doublet), which makes B2GP-PLYP-D3(BJ) less sure.", "ωB97M-V": 0.62, "PBE0-D3(BJ)": 0.81, "r²SCAN-D4": 1.05, "B2GP-PLYP-D3(BJ)": 0.03}, {"member": "Cr(CO)5(NH3) (L = NH3, ammine)", "note": "Cr(CO)5(NH3)⁻ has 1 stretched or broken Cr–N bond (3.55 Å). Without the long bond, its pieces are C5CrO5 (Hirshfeld charge -0.97) and NH3 (Hirshfeld charge -0.03). So this value isn't comparable with an intact ion's. In the reference determinant of B2GP-PLYP-D3(BJ), Cr(CO)5(NH3)⁻ is a mixture of spins (⟨S²⟩ is 1.08, against 0.75 for a pure doublet), which makes B2GP-PLYP-D3(BJ) less sure.", "ωB97M-V": 0.92, "PBE0-D3(BJ)": 1.18, "r²SCAN-D4": 1.33, "B2GP-PLYP-D3(BJ)": 0.51}, {"member": "Cr(CO)5(NCMe) (L = NCMe, acetonitrile)", "note": "Cr(CO)5(NCMe)⁻ has 1 stretched or broken Cr–N bond (6.55 Å). Without the long bond, its pieces are C5CrO5 (Hirshfeld charge -0.95) and C2H3N (Hirshfeld charge -0.05). So this value isn't comparable with an intact ion's. In the reference determinant of B2GP-PLYP-D3(BJ), Cr(CO)5(NCMe)⁻ is a mixture of spins (⟨S²⟩ is 1.07, against 0.75 for a pure doublet), which makes B2GP-PLYP-D3(BJ) less sure.", "ωB97M-V": 1.04, "PBE0-D3(BJ)": 1.27, "r²SCAN-D4": 1.42, "B2GP-PLYP-D3(BJ)": 0.59}, {"member": "Cr(CO)5(OH2) (L = OH2, aqua)", "note": "Cr(CO)5(OH2)⁻ has 1 stretched or broken Cr–O bond (3.39 Å). Without the long bond, its pieces are C5CrO5 (Hirshfeld charge -0.94) and OH2 (Hirshfeld charge -0.06). So this value isn't comparable with an intact ion's. In the reference determinant of B2GP-PLYP-D3(BJ), Cr(CO)5(OH2)⁻ is a mixture of spins (⟨S²⟩ is 1.07, against 0.75 for a pure doublet), which makes B2GP-PLYP-D3(BJ) less sure.", "ωB97M-V": 1.45, "PBE0-D3(BJ)": 1.77, "r²SCAN-D4": 1.88, "B2GP-PLYP-D3(BJ)": 1.17}, {"member": "Cr(CO)5(SMe2) (L = SMe2, dimethyl sulfide)", "note": "Cr(CO)5(SMe2)⁻ has 1 stretched or broken Cr–S bond (5.03 Å). Without the long bond, its pieces are C5CrO5 (Hirshfeld charge -0.96) and C2H6S (Hirshfeld charge -0.05). So this value isn't comparable with an intact ion's. The methods disagree on the form of Cr(CO)5(SMe2)⁻: another is lower in ωB97M-V, by up to 0.10 eV. In the reference determinant of B2GP-PLYP-D3(BJ), Cr(CO)5(SMe2)⁻ is a mixture of spins (⟨S²⟩ is 1.07, against 0.75 for a pure doublet), which makes B2GP-PLYP-D3(BJ) less sure.", "PBE0-D3(BJ)": 1.01, "r²SCAN-D4": 1.19, "B2GP-PLYP-D3(BJ)": 0.27}]}, {"quantity": "the peak of the total cross section for ionisation by electrons, in Å²", "methods_and_checks": ["The binary-encounter-Bethe (BEB) model, on PySCF's Hartree–Fock orbitals with its threshold moved to DFT's ionisation energy, or on G₀W₀'s levels from ωB97X-D3(BJ). Both have core potentials beyond Ne. On 1 measured peak cross section of a transition metal's compound, BEB on Hartree–Fock's levels is off by 0.30 Å² (2.0%), but that is too few to judge."], "members": [{"member": "Cr(C2H4)(CO)5 (L = C2H4, ethylene)", "BEB on Hartree–Fock's levels": 20.9, "BEB on G₀W₀'s levels": 24.9}, {"member": "Cr(CO)6 (L = CO, carbonyl)", "BEB on Hartree–Fock's levels": 18.6, "BEB on G₀W₀'s levels": 21.8}, {"member": "Cr(CO)5(N2) (L = N2, dinitrogen)", "BEB on Hartree–Fock's levels": 18.8, "BEB on G₀W₀'s levels": 22.0}, {"member": "Cr(CO)5(CNMe) (L = CNMe, methyl isocyanide)", "BEB on Hartree–Fock's levels": 22.5, "BEB on G₀W₀'s levels": 26.5}, {"member": "Cr(CO)5(PF3) (L = PF3, trifluorophosphine)", "BEB on Hartree–Fock's levels": 20.2, "BEB on G₀W₀'s levels": 24.5}, {"member": "Cr(CO)5(PH3) (L = PH3, phosphine)", "BEB on Hartree–Fock's levels": 20.5, "BEB on G₀W₀'s levels": 24.1}, {"member": "Cr(CO)5(NH3) (L = NH3, ammine)", "BEB on Hartree–Fock's levels": 19.8, "BEB on G₀W₀'s levels": 23.3}, {"member": "Cr(CO)5(NCMe) (L = NCMe, acetonitrile)", "BEB on Hartree–Fock's levels": 22.9, "BEB on G₀W₀'s levels": 26.8}, {"member": "Cr(CO)5(OH2) (L = OH2, aqua)", "BEB on Hartree–Fock's levels": 19.1, "BEB on G₀W₀'s levels": 22.5}, {"member": "Cr(CO)5(SMe2) (L = SMe2, dimethyl sulfide)", "BEB on Hartree–Fock's levels": 25.3, "BEB on G₀W₀'s levels": 29.6}], "agreement": {"BEB on G₀W₀'s levels against BEB on Hartree–Fock's levels": {"on_each_member's_sign": {"agree": 10, "disagree": 0}, "on_each_pair's_order": {"agree": 44, "disagree": 1}, "mean_difference": 3.74, "mean_absolute_difference_as_percent_of_the_mean_size": 17.9, "mean_absolute_difference_in_changes_between_members_as_percent_of_their_mean_size": 20.4}}}, {"quantity": "the mean static electronic polarisability, in Å³", "methods_and_checks": ["ωB97M-V without its VV10 term, in PySCF, with all electrons in x2c-TZVPPall and diffuse functions. The polarisability is the electronic part alone, from the dipole in small static fields. The check that follows covers only the members that are marked as within it. On 16 measured polarisabilities (of hydrides, halides, three metallocenes and OsO4), ωB97M-V is off by a mean of 0.31 Å³ (3.6%), which passes the limit of 6% that was set beforehand, as do its trends."], "members": [{"member": "Cr(C2H4)(CO)5 (L = C2H4, ethylene)", "ωB97M-V": 19.9}, {"member": "Cr(CO)6 (L = CO, carbonyl)", "ωB97M-V": 18.4}, {"member": "Cr(CO)5(N2) (L = N2, dinitrogen)", "ωB97M-V": 18.7}, {"member": "Cr(CO)5(CNMe) (L = CNMe, methyl isocyanide)", "ωB97M-V": 21.8}, {"member": "Cr(CO)5(PF3) (L = PF3, trifluorophosphine)", "ωB97M-V": 19.4}, {"member": "Cr(CO)5(PH3) (L = PH3, phosphine)", "ωB97M-V": 20.2}, {"member": "Cr(CO)5(NH3) (L = NH3, ammine)", "ωB97M-V": 18.2}, {"member": "Cr(CO)5(NCMe) (L = NCMe, acetonitrile)", "ωB97M-V": 21.7}, {"member": "Cr(CO)5(OH2) (L = OH2, aqua)", "ωB97M-V": 17.7}, {"member": "Cr(CO)5(SMe2) (L = SMe2, dimethyl sulfide)", "ωB97M-V": 23.1}]}]}